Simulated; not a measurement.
{"material": "amorphous SiO₂/largely crystalline HfO₂ with an oxide layer of 50% Ac and 50% P", "family": "dipole layers between amorphous silica and largely crystalline hafnia", "design": {"dopant": "P", "codopant": "Ac", "share": 50}, "added_cations_1e14_per_cm2": {"Ac": 3.63, "P": 3.63}, "method": "Learned potentials made this structure. NEP89 quenched the two films, and PET-MAD relaxed them, and then, with every mass set to 25 u, melted the middle of the stack at 5000 K, held it at 3200 K for 4.5 ps, cooled it to 1400 K in 9 ps and then to 100 K, and relaxed it. r²SCAN at 500 eV (PAW, Γ point, dipole correction) then relaxed it for up to 12 steps, towards 0.12 eV/Å. Atoms tagged 0 stayed where the potentials put them, and those tagged 2 moved as one body. The undoped stacks' and crystalline oxides' values were calculated beforehand in the DFT code, with the same PAW files. A threshold shift is the vacuum step of a blank, which is the same stack with a layer of HfO₂, less this stack's. In trials with P alone, no chain of bonds joined the silica to the hafnia in 3 of 16 cells. The shift of such a cell is that of two separate faces with the oxide between them, and not of a bonded gate stack.", "check_against_measurements": "This method missed its check: for six elements, differences between mean shifts were 0.32 V off, where 0.25 was allowed and predicting no change gives 0.44. That supports a large change's direction, and not its size. The other quantities are unchecked. No measured shift was compared for Ac. No measured shift was compared for P.", "limits": "There is no silicon channel, gate metal or fixed charge, and the layer was put at the interface by hand. The potentials have no explicit long-range electrostatics. PET-MAD's energies favour large dipoles more than r²SCAN's do, so it probably exaggerates differences between layers. The slab's free faces can set its gap. The melt's height is fixed by an assumed volume for each oxide, which the added thickness mostly repeats.", "note": "This is one small glass. Its step scatters from glass to glass by 0.6 to 1.2 V, depending on the layer, so only the mean of many is a prediction. A state's shares are as the DFT code divides it among the atoms, and another division would give other shares.", "zero_of_the_shifts": "The blank only adds HfO₂ to HfO₂, which should shift nothing, yet its vacuum step lies 0.26 ± 0.05 V from that of the stack with no layer, for an unknown cause. So the zero of these shifts is unsure by about that much, and those from the blank were mostly more negative than the measured ones.", "threshold_shift_of_all_cells_V": {"mean": -0.328, "standard_error": 0.091, "cells": 127, "mean_from_the_stack_with_no_layer": -0.067}, "r2SCAN": {"vacuum_step_hafnia_less_silica_eV": -0.59, "slab_gap_eV": 4.095, "highest_filled_state_shares": {"O": 0.95, "Si": 0.0, "Hf": 0.05, "P": 0.0, "Ac": 0.0}, "lowest_empty_state_shares": {"O": 0.49, "Si": 0.04, "Hf": 0.43, "P": 0.0, "Ac": 0.03}, "threshold_shift_V": -0.838, "largest_force_left_eV_per_angstrom": 0.097, "dopants": {"Ac": {"effective_coordination_number": 4.64, "oxygen_bond_angstrom": 2.474, "share_of_its_oxygens_on_Si": 0.3, "share_of_its_oxygens_on_Hf": 0.5}, "P": {"effective_coordination_number": 3.95, "oxygen_bond_angstrom": 1.534, "share_of_its_oxygens_on_Si": 0.07, "share_of_its_oxygens_on_Hf": 0.53}}, "Si_O_Si_bridges": 43, "oxygens_on_one_Si": 10, "O_O_bonds": 0}, "structure_from_the_learned_potentials": {"cell_angstrom": [10.5, 10.5, 30.0], "elements": "O Si Si Si O O O Si O O O Si Si O Si O Si Si Si O Si O O Si O O O Si Si O O O O O Si O O Si O O Si O O O O Si O O Si O O O O Si O Si O O O Si Si O O Si O O O O O O O O O O O O O O O Hf O O O Hf O O O Hf O O Hf O Hf O O O O Hf O O O Hf O O Hf O O Hf Hf Hf O O O Hf O Hf O O O O O Hf Hf Hf Hf O O O Hf Hf O O Hf O O O Hf Hf Hf O Hf O O O P O O O O O P O O Ac Ac O O O O O P O Ac O O P O Ac", "tags": "001111000001101110010001101001100011101001111100110101001111100011011110122121111112121212212111211222211221211221212212121221111222122211212221111111111111111111111111", "positions_angstrom": [[3.377, 3.662, 5.815], [4.443, 4.417, 6.799], [7.044, 6.445, 8.985], [5.554, 1.754, 13.994], [6.157, 5.359, 9.823], [2.788, 7.271, 12.164], [4.053, 10.207, 8.264], [3.452, 9.07, 7.261], [10.32, 10.194, 5.629], [0.429, 7.787, 6.912], [9.6, 4.135, 7.127], [3.913, 9.776, 14.498], [4.36, 10.386, 9.834], [0.727, 4.237, 5.171], [0.092, 9.461, 12.444], [3.98, 4.141, 10.881], [2.912, 8.849, 11.757], [1.226, 7.245, 8.26], [0.24, 4.218, 8.245], [0.958, 0.206, 17.588], [5.361, 7.169, 6.744], [0.87, 9.965, 8.084], [9.397, 2.346, 5.138], [9.41, 8.415, 9.988], [0.208, 1.416, 10.115], [4.699, 8.564, 6.357], [3.935, 8.964, 10.54], [9.644, 3.925, 5.54], [10.428, 0.563, 8.759], [3.429, 1.04, 10.404], [9.286, 9.948, 9.369], [4.219, 6.012, 6.676], [7.773, 5.666, 7.771], [6.551, 6.678, 5.751], [3.059, 3.756, 14.647], [8.104, 1.591, 11.047], [10.18, 4.025, 9.751], [0.819, 9.331, 6.584], [8.982, 7.802, 16.519], [2.749, 7.837, 8.099], [1.814, 3.294, 6.018], [8.144, 7.416, 9.714], [8.664, 3.924, 20.896], [3.844, 8.172, 14.79], [1.286, 5.036, 11.69], [2.16, 5.914, 12.778], [6.019, 4.172, 6.406], [0.948, 5.666, 8.357], [6.47, 1.595, 10.881], [5.925, 0.216, 10.218], [9.992, 1.498, 7.505], [8.884, 10.249, 15.8], [1.41, 1.772, 5.608], [10.249, 4.51, 11.309], [2.364, 9.515, 6.133], [7.235, 5.285, 6.261], [3.433, 9.852, 12.939], [3.212, 4.861, 13.417], [0.34, 7.771, 9.543], [9.663, 1.607, 11.4], [5.058, 4.121, 9.717], [4.112, 3.984, 8.324], [5.928, 7.349, 8.271], [10.37, 1.303, 5.924], [6.032, 2.807, 9.926], [10.078, 0.524, 12.548], [1.483, 3.366, 7.616], [9.493, 8.581, 11.639], [5.181, 0.271, 14.548], [5.834, 1.748, 12.396], [10.199, 3.01, 12.042], [8.346, 4.826, 5.145], [10.431, 5.546, 16.537], [3.406, 5.334, 23.045], [10.404, 0.084, 23.041], [1.763, 8.031, 16.994], [6.904, 7.862, 22.854], [6.67, 3.859, 16.82], [0.218, 5.252, 19.076], [1.824, 7.108, 19.568], [3.235, 8.527, 19.164], [1.969, 0.915, 21.26], [1.145, 2.744, 17.548], [10.405, 3.86, 24.43], [1.624, 8.658, 21.019], [8.654, 2.567, 24.802], [8.76, 6.863, 21.249], [1.655, 1.197, 23.324], [6.667, 10.4, 18.451], [5.154, 7.819, 24.81], [3.406, 3.859, 24.427], [4.684, 9.747, 17.106], [5.157, 1.196, 23.324], [1.25, 6.384, 14.05], [1.486, 6.018, 21.227], [1.505, 3.196, 20.366], [3.404, 2.608, 22.841], [1.507, 4.627, 17.41], [10.307, 10.427, 20.038], [1.659, 5.007, 24.861], [3.405, 0.081, 23.038], [8.655, 6.452, 23.341], [1.654, 2.566, 24.795], [8.905, 3.133, 15.765], [1.867, 8.057, 15.09], [8.655, 10.263, 24.858], [10.406, 5.336, 23.049], [6.693, 0.305, 20.454], [10.404, 9.116, 24.437], [3.344, 9.731, 20.893], [7.659, 6.201, 18.913], [5.155, 2.566, 24.796], [10.398, 2.612, 22.843], [9.381, 6.49, 18.081], [5.156, 5.006, 24.86], [9.989, 8.735, 20.952], [10.396, 7.863, 22.855], [8.652, 7.82, 24.816], [4.924, 1.146, 21.205], [6.904, 2.61, 22.842], [9.569, 2.43, 19.212], [8.654, 1.2, 23.327], [6.857, 7.521, 20.609], [5.157, 6.448, 23.338], [6.906, 3.859, 24.429], [10.428, 7.81, 19.162], [5.384, 9.231, 20.819], [8.039, 8.327, 14.323], [2.718, 9.784, 17.64], [3.405, 9.115, 24.433], [6.907, 5.335, 23.046], [1.656, 10.262, 24.855], [0.157, 4.484, 20.961], [5.154, 10.262, 24.856], [1.652, 7.82, 24.808], [8.657, 5.008, 24.862], [0.856, 1.329, 19.316], [3.421, 2.436, 20.71], [6.905, 9.114, 24.436], [1.737, 2.882, 14.351], [1.655, 6.449, 23.338], [6.906, 0.082, 23.041], [3.403, 7.86, 22.853], [8.012, 9.292, 20.682], [6.004, 9.264, 17.687], [6.826, 2.245, 14.845], [1.425, 9.453, 11.508], [5.952, 7.986, 18.491], [3.082, 4.472, 16.072], [7.355, 4.695, 14.57], [8.237, 8.906, 15.706], [7.021, 2.368, 19.602], [6.791, 8.965, 16.348], [5.356, 5.213, 18.486], [9.158, 6.157, 14.197], [4.286, 2.734, 14.234], [0.443, 8.993, 13.95], [9.209, 5.491, 11.935], [5.386, 6.325, 21.026], [2.607, 10.194, 15.445], [7.443, 3.533, 15.567], [8.451, 1.359, 21.196], [2.601, 2.589, 11.744], [4.319, 3.509, 19.468], [2.821, 5.738, 18.49], [8.399, 2.579, 20.2], [3.052, 0.662, 19.198], [0.166, 1.461, 15.663]]}, "structure_after_r2SCAN": {"cell_angstrom": [10.5, 10.5, 30.0], "elements": "O Si Si Si O O O Si O O O Si Si O Si O Si Si Si O Si O O Si O O O Si Si O O O O O Si O O Si O O Si O O O O Si O O Si O O O O Si O Si O O O Si Si O O Si O O O O O O O O O O O O O O O Hf O O O Hf O O O Hf O O Hf O Hf O O O O Hf O O O Hf O O Hf O O Hf Hf Hf O O O Hf O Hf O O O O O Hf Hf Hf Hf O O O Hf Hf O O Hf O O O Hf Hf Hf O Hf O O O P O O O O O P O O Ac Ac O O O O O P O Ac O O P O Ac", "tags": "001111000001101110010001101001100011101001111100110101001111100011011110122121111112121212212111211222211221211221212212121221111222122211212221111111111111111111111111", "positions_angstrom": [[3.377, 3.662, 5.815], [4.443, 4.417, 6.799], [7.038, 6.438, 8.988], [5.444, 1.817, 13.99], [6.155, 5.353, 9.811], [2.692, 7.304, 12.126], [4.053, 10.207, 8.264], [3.452, 9.07, 7.261], [10.32, 10.194, 5.629], [0.429, 7.787, 6.912], [9.6, 4.135, 7.127], [3.748, 9.836, 14.502], [4.308, 10.414, 9.842], [0.727, 4.237, 5.171], [0.001, 9.487, 12.43], [3.958, 4.207, 10.885], [2.819, 8.883, 11.748], [1.226, 7.245, 8.26], [0.24, 4.218, 8.245], [0.758, 0.37, 17.548], [5.361, 7.169, 6.744], [0.87, 9.965, 8.084], [9.397, 2.346, 5.138], [9.391, 8.42, 9.969], [0.169, 1.423, 10.111], [4.699, 8.564, 6.357], [3.854, 9.003, 10.542], [9.644, 3.925, 5.54], [10.428, 0.563, 8.759], [3.382, 1.094, 10.35], [9.276, 9.945, 9.334], [4.219, 6.012, 6.676], [7.773, 5.666, 7.771], [6.551, 6.678, 5.751], [2.961, 3.833, 14.627], [8.042, 1.604, 11.03], [10.151, 4.019, 9.727], [0.819, 9.331, 6.584], [8.699, 7.94, 16.438], [2.749, 7.837, 8.099], [1.814, 3.294, 6.018], [8.132, 7.423, 9.686], [8.364, 4.171, 21.01], [3.678, 8.231, 14.814], [1.222, 5.058, 11.642], [2.052, 5.958, 12.749], [6.019, 4.172, 6.406], [0.948, 5.666, 8.357], [6.406, 1.609, 10.892], [5.873, 0.222, 10.238], [9.992, 1.498, 7.505], [8.714, 10.371, 15.694], [1.41, 1.772, 5.608], [10.188, 4.53, 11.283], [2.364, 9.515, 6.133], [7.235, 5.285, 6.261], [3.316, 9.891, 12.926], [3.118, 4.934, 13.398], [0.324, 7.769, 9.533], [9.6, 1.634, 11.377], [5.036, 4.134, 9.731], [4.112, 3.984, 8.324], [5.928, 7.349, 8.271], [10.37, 1.303, 5.924], [5.99, 2.81, 9.916], [9.997, 0.55, 12.527], [1.483, 3.366, 7.616], [9.427, 8.59, 11.613], [5.0, 0.354, 14.534], [5.748, 1.781, 12.391], [10.132, 3.034, 12.017], [8.346, 4.826, 5.145], [10.294, 5.786, 16.443], [3.177, 5.519, 22.957], [10.176, 0.268, 22.954], [1.564, 8.154, 17.0], [6.676, 8.046, 22.767], [6.57, 4.03, 16.691], [-0.007, 5.434, 18.98], [1.59, 7.272, 19.48], [3.009, 8.7, 19.116], [1.748, 1.09, 21.171], [0.846, 2.914, 17.501], [10.177, 4.045, 24.343], [1.384, 8.83, 20.942], [8.425, 2.752, 24.714], [8.531, 7.075, 21.166], [1.426, 1.382, 23.237], [6.458, 10.623, 18.348], [4.926, 8.004, 24.722], [3.177, 4.044, 24.34], [4.464, 9.915, 17.041], [4.928, 1.381, 23.237], [1.109, 6.426, 13.988], [1.23, 6.174, 21.132], [1.367, 3.41, 20.286], [3.175, 2.793, 22.753], [1.294, 4.78, 17.352], [10.044, 10.642, 19.941], [1.43, 5.192, 24.774], [3.176, 0.266, 22.951], [8.426, 6.637, 23.254], [1.426, 2.751, 24.708], [8.793, 3.397, 15.556], [1.701, 8.077, 15.101], [8.427, 10.448, 24.771], [10.177, 5.521, 22.961], [6.48, 0.503, 20.353], [10.176, 9.301, 24.349], [3.113, 9.893, 20.836], [7.454, 6.367, 18.834], [4.927, 2.75, 24.709], [10.169, 2.797, 22.756], [9.164, 6.67, 17.998], [4.927, 5.19, 24.772], [9.755, 8.937, 20.861], [10.168, 8.048, 22.768], [8.424, 8.005, 24.729], [4.74, 1.344, 21.136], [6.675, 2.794, 22.754], [9.466, 2.824, 19.413], [8.426, 1.384, 23.239], [6.631, 7.698, 20.503], [4.929, 6.633, 23.25], [6.678, 4.044, 24.342], [10.181, 7.991, 19.088], [5.16, 9.438, 20.709], [7.808, 8.474, 14.224], [2.504, 9.944, 17.593], [3.177, 9.3, 24.346], [6.679, 5.52, 22.959], [1.428, 10.447, 24.768], [-0.082, 4.608, 20.846], [4.926, 10.446, 24.769], [1.424, 8.005, 24.721], [8.428, 5.192, 24.775], [0.649, 1.523, 19.253], [3.233, 2.598, 20.588], [6.677, 9.299, 24.348], [1.678, 2.92, 14.273], [1.427, 6.634, 23.251], [6.678, 0.266, 22.954], [3.174, 8.044, 22.766], [7.774, 9.487, 20.584], [5.81, 9.469, 17.592], [6.727, 2.294, 14.834], [1.329, 9.485, 11.487], [5.794, 8.189, 18.392], [2.906, 4.561, 16.045], [7.095, 4.768, 14.365], [8.013, 9.058, 15.599], [6.866, 2.621, 19.519], [6.567, 9.206, 16.234], [5.155, 5.33, 18.332], [8.941, 6.268, 14.119], [4.22, 2.845, 14.228], [0.301, 9.004, 13.933], [9.128, 5.515, 11.855], [5.169, 6.528, 20.965], [2.405, 10.26, 15.389], [7.294, 3.676, 15.415], [8.212, 1.557, 21.143], [2.557, 2.636, 11.757], [4.108, 3.578, 19.266], [2.599, 5.89, 18.433], [8.162, 2.852, 20.256], [2.843, 0.844, 19.126], [-0.01, 1.572, 15.566]]}, "run_times": ["melt and quench of 2 cells with the learned potential PET-MAD, 64 runs (168 atoms): 2,144 to 7,727 s each on 4 vCPUs (AMD EPYC, Intel Xeon).", "r²SCAN relaxation, 127 runs (168 atoms): 392 to 2,006 s each on 16 vCPUs (AMD EPYC, Intel Xeon).", "HSE06 single point, 4 runs (168 atoms): 931 to 1,715 s each on 16 vCPUs (AMD EPYC, Intel Xeon)."]}